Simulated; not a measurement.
{"material": "amorphous ZrO₂ on monolayer WS₂", "family": "amorphous insulators on monolayer channels", "design": {"channel": "WS2", "host": "Zr", "guest": null, "share": 0.2, "nitrogen": 0}, "what": "one periodic stack of amorphous ZrO₂ and monolayer WS₂, with two interfaces", "formula": "W12Zr37H8O78S24", "method": "A stack is periodic, with one perfect trigonal prismatic sheet of 12 formula units between the two faces of a film of the insulator. The film was melted and quenched alone by the learned potential PET-MAD, with every mass set to 25 u, and four hydrogens on each face, which extra anions balance (two H₂O in an oxide). Restraints kept it within 21 Å, the anions apart, and each hydrogen on an anion near its face. That potential, with D3's dispersion, laid the sheet on the film and set the stack's height. Then r²SCAN+rVV10 relaxed its atoms for up to about eight steps at Γ, and r²SCAN at one other k-point lined up the sheet and the film's middle by the potentials at their atoms. The insulator's edges are medians over 6 cells of the glass alone, which PET-MAD quenched and r²SCAN relaxed. They are from PBE0 with 1/ε∞ of exact exchange, in one snapshot of PET-MAD's zero-point and 300 K vibrations. The sheet is cut from the 2H crystal, as r²SCAN+rVV10 relaxes that. Its edges are the free sheet's in HSE06, each moved as spin–orbit coupling moves r²SCAN's. The code is our DFT code, but for the crystal, the spin–orbit shifts and the glass's ε∞, which are VASP's.", "check_against_measurements": {"summary": "This method failed its check, against 20 barriers for holes by photoemission on MoS₂ and WS₂ of one or more layers. A change of insulator was 1.31 eV off (root mean square), where 0.5 was allowed and predicting no change gives 1.28. The values were 1.0 eV off, and the worst, one each of TiO₂ and ZnO, 2.5 eV. Three changes of channel on silica were 0.95 eV off, against 0.57. Six conduction edges by internal photoemission were from 0.4 eV too low to 1.4 eV too high. These figures are from before hydrogen was tethered to the anions in the melt. The channel's gap, which the barrier for electrons subtracts, is unchecked, as are the density, the permittivity and the bonds.", "properties": {}}, "caveats": ["The barriers rest on the dipoles of the film's faces, which the potential and the assumed amount of hydrogen set, and the standard errors leave that out. The potential feels no long-range field, and nothing keeps a film unpolarised. So a stack's barriers are for the film's middle, between faces whose own can differ by 2 eV. An insulator that is grown on a sheet may meet it quite differently, and its screening of the sheet's gap isn't included.", "A stack has a gap if r²SCAN gives it over 0.3 eV at its one k-point. The others are averaged in, and the mean is unsound if they are the majority.", "By our own rule, a cell is partly crystallised if its cations' strongest Bragg peak is over half a perfect crystal's. Glassy ones have 0.15 to 0.4 of it, and some lie between.", "The hybrid's gaps of these glasses can miss those of real films by about 2 eV either way. Silica's is 9.9 eV against a measured 8.9 (Afanas'ev and Stesmans, 2000).", "The quick quench leaves defects in some films, such as molecules of water, or silicon with under four anions."], "against_photoemission": "In this design's mean, the barrier for holes is 0.22 eV below one group's measured value.", "this_stack": {"electron_barrier_ev": 1.633, "hole_barrier_ev": 1.725, "r2scan_gap_at_one_k_point_ev": 2.286}, "mean_of_all_stacks": {"electron_barrier_ev": 1.363, "hole_barrier_ev": 1.994, "percent_with_a_gap": 100.0}, "partly_crystallised": false, "strongest_bragg_peak_of_the_cations": 0.301, "closest_pair_across_without_hydrogen": {"atoms": "S–O", "angstrom": 3.03}, "hydrogens_on_no_anion": 0, "oxygens_with_two_or_more_hydrogens": 1, "quench_ps": 14.1, "structure_from_learned_potential": {"lattice_angstrom": [[10.97, 0.0, 0.0], [-5.485, 9.5, 0.0], [0.0, 0.0, 26.605]], "sites_fractional": [["W", 0.16, 0.6445, 0.0534], ["S", 0.8278, 0.3127, 0.9936], ["S", 0.828, 0.3131, 0.1111], ["W", 0.3282, 0.9789, 0.0528], ["S", 0.9953, 0.6458, 0.994], ["S", 0.9935, 0.6461, 0.1112], ["W", 0.1611, 0.1466, 0.052], ["S", 0.8277, 0.8124, 0.9936], ["S", 0.8281, 0.813, 0.1109], ["W", 0.3276, 0.4787, 0.0525], ["S", 0.9941, 0.146, 0.9933], ["S", 0.9944, 0.1459, 0.1108], ["W", 0.4952, 0.8123, 0.0531], ["S", 0.1612, 0.4799, 0.994], ["S", 0.1608, 0.4783, 0.1114], ["W", 0.4942, 0.3127, 0.0522], ["S", 0.1617, 0.9785, 0.9938], ["S", 0.1609, 0.9797, 0.1104], ["W", 0.6611, 0.6457, 0.0524], ["S", 0.3279, 0.3129, 0.9933], ["S", 0.3275, 0.3121, 0.1109], ["W", 0.8277, 0.9793, 0.0522], ["S", 0.4943, 0.6462, 0.994], ["S", 0.4945, 0.6455, 0.1113], ["W", 0.6617, 0.1461, 0.0525], ["S", 0.327, 0.8094, 0.9957], ["S", 0.3278, 0.8128, 0.1117], ["W", 0.8274, 0.4788, 0.0523], ["S", 0.4949, 0.1455, 0.9941], ["S", 0.4944, 0.1462, 0.111], ["W", 0.9938, 0.812, 0.0522], ["S", 0.6613, 0.4794, 0.9936], ["S", 0.6609, 0.4792, 0.111], ["W", 0.9942, 0.3123, 0.0523], ["S", 0.6599, 0.9785, 0.9938], ["S", 0.6617, 0.9798, 0.1112], ["Zr", 0.0235, 0.802, 0.4509], ["O", 0.2133, 0.3661, 0.8279], ["O", 0.1772, 0.8085, 0.8251], ["Zr", 0.7708, 0.2237, 0.6929], ["O", 0.2999, 0.0551, 0.3149], ["Zr", 0.2808, 0.2052, 0.4518], ["Zr", 0.3837, 0.8019, 0.4916], ["O", 0.219, 0.5342, 0.6135], ["O", 0.8621, 0.3849, 0.6349], ["O", 0.8794, 0.0427, 0.4374], ["O", 0.1805, 0.0677, 0.6774], ["Zr", 0.1273, 0.8935, 0.2891], ["O", 0.1911, 0.7466, 0.7174], ["Zr", 0.024, 0.661, 0.7851], ["O", 0.6806, 0.292, 0.5233], ["O", 0.5842, 0.9452, 0.4498], ["O", 0.2737, 0.1192, 0.8485], ["O", 0.0054, 0.9665, 0.3061], ["O", 0.3568, 0.6807, 0.4214], ["O", 0.7998, 0.262, 0.4419], ["O", 0.4472, 0.1461, 0.4254], ["O", 0.1005, 0.1867, 0.7576], ["Zr", 0.0353, 0.3169, 0.7895], ["O", 0.8151, 0.1084, 0.5219], ["O", 0.3499, 0.9672, 0.6707], ["O", 0.0083, 0.8297, 0.74], ["Zr", 0.7692, 0.5123, 0.6598], ["Zr", 0.2874, 0.4201, 0.3643], ["O", 0.3628, 0.1187, 0.7594], ["O", 0.4356, 0.4378, 0.5478], ["O", 0.8769, 0.7312, 0.6489], ["O", 0.8224, 0.6624, 0.7985], ["O", 0.2342, 0.8243, 0.4447], ["Zr", 0.3611, 0.9908, 0.8172], ["O", 0.0097, 0.3169, 0.6994], ["O", 0.1535, 0.7853, 0.3467], ["O", 0.0586, 0.4478, 0.4426], ["O", 0.3627, 0.1886, 0.5166], ["Zr", 0.9886, 0.2412, 0.4655], ["O", 0.5095, 0.8769, 0.6311], ["O", 0.52, 0.3943, 0.8092], ["Zr", 0.411, 0.1988, 0.6877], ["O", 0.8863, 0.1634, 0.8414], ["O", 0.8164, 0.229, 0.7651], ["O", 0.5461, 0.6508, 0.6239], ["O", 0.0722, 0.665, 0.6316], ["O", 0.8105, 0.1104, 0.6325], ["Zr", 0.1098, 0.5374, 0.6884], ["O", 0.6309, 0.0218, 0.7138], ["O", 0.7468, 0.8952, 0.7979], ["O", 0.125, 0.2241, 0.6137], ["O", 0.1037, 0.5179, 0.7673], ["O", 0.5335, 0.7689, 0.5288], ["Zr", 0.4872, 0.552, 0.69], ["O", 0.6454, 0.7459, 0.4404], ["Zr", 0.1872, 0.1253, 0.5708], ["Zr", 0.7414, 0.8989, 0.4983], ["O", 0.1406, 0.2611, 0.41], ["Zr", 0.3118, 0.2777, 0.7958], ["O", 0.1805, 0.5116, 0.3428], ["Zr", 0.9145, 0.962, 0.3716], ["O", 0.9906, 0.6633, 0.5186], ["O", 0.6915, 0.5258, 0.3495], ["O", 0.0838, 0.9175, 0.5883], ["O", 0.3332, 0.6116, 0.7026], ["O", 0.4198, 0.4019, 0.421], ["O", 0.4958, 0.0127, 0.5241], ["Zr", 0.6005, 0.1402, 0.466], ["Zr", 0.7094, 0.4513, 0.7821], ["O", 0.5411, 0.3995, 0.6438], ["O", 0.2629, 0.5973, 0.5171], ["O", 0.6101, 0.1794, 0.6126], ["O", 0.7796, 0.8589, 0.5763], ["O", 0.358, 0.9465, 0.8991], ["O", 0.4976, 0.6135, 0.3516], ["Zr", 0.4002, 0.5866, 0.5685], ["O", 0.7302, 0.9078, 0.3453], ["O", 0.8735, 0.9583, 0.6921], ["O", 0.2973, 0.3096, 0.3109], ["O", 0.8989, 0.8414, 0.4992], ["Zr", 0.541, 0.3408, 0.5676], ["Zr", 0.7983, 0.7931, 0.7505], ["O", 0.9085, 0.5366, 0.7163], ["Zr", 0.1568, 0.6214, 0.3962], ["Zr", 0.8884, 0.7475, 0.5703], ["O", 0.4635, 0.926, 0.3582], ["O", 0.8754, 0.4744, 0.8186], ["O", 0.1257, 0.1878, 0.5045], ["Zr", 0.4278, 0.987, 0.5983], ["O", 0.8826, 0.7832, 0.3979], ["O", 0.5671, 0.0946, 0.8373], ["O", 0.6722, 0.5733, 0.7198], ["Zr", 0.7987, 0.2364, 0.5762], ["Zr", 0.1169, 0.6015, 0.5663], ["O", 0.4473, 0.8801, 0.7804], ["O", 0.1229, 0.833, 0.22], ["O", 0.9692, 0.6114, 0.4199], ["Zr", 0.0473, 0.1482, 0.6838], ["Zr", 0.6788, 0.0369, 0.7955], ["O", 0.2776, 0.8113, 0.5581], ["Zr", 0.8742, 0.4602, 0.4746], ["Zr", 0.1025, 0.8496, 0.6752], ["Zr", 0.6997, 0.8862, 0.6434], ["O", 0.6412, 0.3078, 0.7122], ["Zr", 0.5529, 0.8204, 0.3847], ["Zr", 0.3243, 0.9755, 0.3789], ["O", 0.6074, 0.7667, 0.7098], ["O", 0.7126, 0.4996, 0.4652], ["O", 0.3617, 0.345, 0.7171], ["Zr", 0.4185, 0.83, 0.7091], ["Zr", 0.6303, 0.5634, 0.4148], ["O", 0.963, 0.3982, 0.5348], ["O", 0.1515, 0.0075, 0.4203], ["O", 0.746, 0.531, 0.5807], ["O", 0.3728, 0.1597, 0.6065], ["H", 0.5527, 0.6109, 0.3237], ["H", 0.3092, 0.2277, 0.3072], ["H", 0.7902, 0.5602, 0.3446], ["H", 0.1119, 0.8463, 0.185], ["H", 0.2402, 0.1148, 0.8822], ["H", 0.9167, 0.1118, 0.8621], ["H", 0.4213, 0.0188, 0.9223], ["H", 0.2689, 0.8879, 0.9153]]}, "structure_after_r2scan": {"lattice_angstrom": [[10.97, 0.0, 0.0], [-5.485, 9.5, 0.0], [0.0, 0.0, 26.605]], "sites_fractional": [["W", 0.1158, 0.6064, 0.0493], ["S", 0.7833, 0.2742, 0.9897], ["S", 0.7842, 0.2747, 0.1079], ["W", 0.2837, 0.941, 0.0492], ["S", 0.95, 0.6069, 0.9898], ["S", 0.9494, 0.6077, 0.1079], ["W", 0.1172, 0.1083, 0.0484], ["S", 0.7839, 0.7744, 0.9894], ["S", 0.784, 0.7747, 0.1075], ["W", 0.2837, 0.4414, 0.0487], ["S", 0.9505, 0.1081, 0.9894], ["S", 0.9505, 0.1076, 0.1075], ["W", 0.4507, 0.7742, 0.0491], ["S", 0.1167, 0.4412, 0.9898], ["S", 0.1167, 0.4401, 0.108], ["W", 0.4505, 0.2753, 0.0489], ["S", 0.1178, 0.9411, 0.9896], ["S", 0.1168, 0.9418, 0.1073], ["W", 0.6172, 0.6079, 0.0486], ["S", 0.2842, 0.2752, 0.9896], ["S", 0.2833, 0.2746, 0.1077], ["W", 0.7839, 0.9412, 0.0485], ["S", 0.4505, 0.6082, 0.9897], ["S", 0.4506, 0.6075, 0.1078], ["W", 0.6176, 0.1081, 0.0491], ["S", 0.2819, 0.772, 0.9912], ["S", 0.2836, 0.774, 0.1082], ["W", 0.7833, 0.4408, 0.0488], ["S", 0.4507, 0.1086, 0.9906], ["S", 0.4505, 0.1082, 0.108], ["W", 0.9503, 0.7743, 0.0485], ["S", 0.6171, 0.4411, 0.9897], ["S", 0.6171, 0.4416, 0.1078], ["W", 0.9502, 0.2743, 0.0486], ["S", 0.6166, 0.9414, 0.9898], ["S", 0.6179, 0.9412, 0.1079], ["Zr", 0.0327, 0.8124, 0.4516], ["O", 0.228, 0.3772, 0.8295], ["O", 0.1915, 0.8233, 0.8266], ["Zr", 0.7842, 0.2385, 0.6939], ["O", 0.3056, 0.0586, 0.3137], ["Zr", 0.2939, 0.2195, 0.4521], ["Zr", 0.3949, 0.8166, 0.4932], ["O", 0.2305, 0.552, 0.6158], ["O", 0.8762, 0.3984, 0.6362], ["O", 0.8925, 0.0553, 0.4386], ["O", 0.1942, 0.0828, 0.6784], ["Zr", 0.1313, 0.8952, 0.29], ["O", 0.2054, 0.76, 0.7176], ["Zr", 0.0385, 0.6757, 0.7866], ["O", 0.6948, 0.3062, 0.5248], ["O", 0.5956, 0.9603, 0.4514], ["O", 0.2977, 0.1337, 0.8521], ["O", 0.0124, 0.9712, 0.3075], ["O", 0.3686, 0.6928, 0.4237], ["O", 0.8093, 0.2733, 0.4437], ["O", 0.4543, 0.1572, 0.4253], ["O", 0.1145, 0.2001, 0.7587], ["Zr", 0.0508, 0.3316, 0.7906], ["O", 0.8297, 0.1211, 0.5236], ["O", 0.3642, 0.9813, 0.6724], ["O", 0.023, 0.8417, 0.7406], ["Zr", 0.7839, 0.5285, 0.6608], ["Zr", 0.3011, 0.434, 0.3655], ["O", 0.3728, 0.13, 0.7601], ["O", 0.4451, 0.4515, 0.5515], ["O", 0.8856, 0.7463, 0.6505], ["O", 0.8368, 0.6742, 0.7995], ["O", 0.2444, 0.8356, 0.446], ["Zr", 0.3769, 0.0047, 0.8168], ["O", 0.0253, 0.332, 0.701], ["O", 0.1591, 0.7944, 0.3492], ["O", 0.0688, 0.4591, 0.4442], ["O", 0.3801, 0.2083, 0.517], ["Zr", 0.0005, 0.2529, 0.4672], ["O", 0.5238, 0.89, 0.6327], ["O", 0.5348, 0.4058, 0.8097], ["Zr", 0.4244, 0.2129, 0.6888], ["O", 0.9005, 0.175, 0.8417], ["O", 0.831, 0.2477, 0.7663], ["O", 0.5581, 0.6638, 0.6256], ["O", 0.0757, 0.677, 0.6323], ["O", 0.8276, 0.1245, 0.6342], ["Zr", 0.1224, 0.5512, 0.6897], ["O", 0.6485, 0.0358, 0.7151], ["O", 0.7622, 0.9087, 0.7988], ["O", 0.1413, 0.2409, 0.6149], ["O", 0.1187, 0.5329, 0.7687], ["O", 0.5449, 0.7844, 0.5307], ["Zr", 0.5011, 0.5647, 0.6918], ["O", 0.6559, 0.7595, 0.4421], ["Zr", 0.2033, 0.1427, 0.5719], ["Zr", 0.7528, 0.9117, 0.4999], ["O", 0.1551, 0.2755, 0.4113], ["Zr", 0.3271, 0.2896, 0.7979], ["O", 0.1931, 0.5251, 0.3449], ["Zr", 0.9232, 0.9712, 0.3729], ["O", 0.0023, 0.676, 0.5197], ["O", 0.6969, 0.5345, 0.3489], ["O", 0.0976, 0.9343, 0.5896], ["O", 0.3473, 0.6242, 0.7041], ["O", 0.4338, 0.4166, 0.4218], ["O", 0.5058, 0.0275, 0.5254], ["Zr", 0.6086, 0.1551, 0.4672], ["Zr", 0.7256, 0.4607, 0.783], ["O", 0.5554, 0.4131, 0.6449], ["O", 0.2737, 0.6122, 0.5189], ["O", 0.6257, 0.1906, 0.6143], ["O", 0.7912, 0.8714, 0.5775], ["O", 0.3958, 0.9268, 0.8928], ["O", 0.5101, 0.6284, 0.353], ["Zr", 0.4121, 0.6031, 0.5706], ["O", 0.7391, 0.9185, 0.3471], ["O", 0.8888, 0.9718, 0.6936], ["O", 0.3077, 0.3216, 0.3118], ["O", 0.9092, 0.8519, 0.5003], ["Zr", 0.5548, 0.3567, 0.5686], ["Zr", 0.8123, 0.8052, 0.7518], ["O", 0.9191, 0.5462, 0.7183], ["Zr", 0.1676, 0.6329, 0.3983], ["Zr", 0.9024, 0.7625, 0.5717], ["O", 0.4714, 0.9371, 0.3597], ["O", 0.8919, 0.4886, 0.8209], ["O", 0.1398, 0.2017, 0.5056], ["Zr", 0.4418, 0.0004, 0.6], ["O", 0.8875, 0.7909, 0.3999], ["O", 0.5851, 0.1197, 0.8341], ["O", 0.6863, 0.5856, 0.7213], ["Zr", 0.8134, 0.2492, 0.5779], ["Zr", 0.1267, 0.615, 0.5677], ["O", 0.4642, 0.8949, 0.7812], ["O", 0.1231, 0.8207, 0.2226], ["O", 0.9787, 0.6217, 0.4213], ["Zr", 0.0603, 0.1627, 0.6848], ["Zr", 0.6957, 0.053, 0.7957], ["O", 0.2899, 0.825, 0.5605], ["Zr", 0.885, 0.4712, 0.4763], ["Zr", 0.1178, 0.8655, 0.676], ["Zr", 0.715, 0.899, 0.6451], ["O", 0.6521, 0.318, 0.7134], ["Zr", 0.5622, 0.8341, 0.3867], ["Zr", 0.3317, 0.9868, 0.3791], ["O", 0.6217, 0.7801, 0.7113], ["O", 0.7219, 0.5098, 0.4657], ["O", 0.3763, 0.3588, 0.719], ["Zr", 0.434, 0.8426, 0.7101], ["Zr", 0.6461, 0.5802, 0.4151], ["O", 0.9764, 0.4113, 0.5363], ["O", 0.1597, 0.0182, 0.4207], ["O", 0.7591, 0.5455, 0.5818], ["O", 0.3878, 0.1729, 0.6073], ["H", 0.5637, 0.6265, 0.3244], ["H", 0.3165, 0.2386, 0.3064], ["H", 0.7889, 0.5478, 0.3426], ["H", 0.0828, 0.7918, 0.1897], ["H", 0.2726, 0.1342, 0.8867], ["H", 0.9298, 0.1174, 0.8596], ["H", 0.467, 0.9825, 0.9173], ["H", 0.3113, 0.8548, 0.9087]]}, "definitions": "The barrier for holes is the channel's valence edge less the insulator's, and that for electrons is the insulator's conduction edge less the channel's. By our own rule, the glass's valence edge passes over one filled level for every 20 anions, which in oxides usually puts it 0.2 to 0.7 eV under the highest, and with nitrogen can put it further. Its conduction edge passes over up to as many empty levels that are spread over fewer than ten atoms.", "run_times": ["r²SCAN and HSE06 on the channel in our DFT code, 2 runs (3 to 12 atoms): 22 to 28 s each on 16 vCPUs (AMD EPYC, Intel Xeon).", "melt, quench and vibrations of the glass with PET-MAD, 6 runs (99 atoms): 888 to 1,535 s each on 4 vCPUs (AMD EPYC, Intel Xeon).", "r²SCAN relaxation of the glass in our DFT code, 6 runs (99 atoms): 70 to 394 s each on 16 vCPUs (AMD EPYC, Intel Xeon).", "levels of the glass in our DFT code, once with HSE06 and twice with dielectric-dependent PBE0, 6 runs (99 atoms): 195 to 486 s each on 16 vCPUs (AMD EPYC, Intel Xeon).", "melt and quench of the film with PET-MAD, 16 runs (123 atoms): 1,994 to 2,267 s each on 4 vCPUs (AMD EPYC).", "relaxation of the sheet on the film with PET-MAD and D3, 16 runs (159 atoms): 308 to 803 s each on 4 vCPUs (AMD EPYC, Intel Xeon).", "r²SCAN+rVV10 relaxation of the stack in our DFT code, 16 runs (159 atoms): 62 to 184 s each on 16 vCPUs (AMD EPYC, Intel Xeon)."]}